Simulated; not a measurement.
{"formula": "SrNi3Ti4O12", "space_group": "Im-3", "property": "band gap", "method": {"name": "HSE06, without phonons or spin–orbit coupling", "program": "dft", "known_error": "In our tests on 44 magnetic insulators of 3d metals, HSE06 missed the measured gap, mostly an edge of absorption, by 0.7 eV on average, and was usually too wide."}, "notes": ["Excitations within a partly filled d shell can absorb light far below this gap.", "The remaining notes are on the crystal's structure and ground state.", "r²SCAN+U can choose the wrong magnetic order, or give one to a crystal that really has none."], "caution": "The crystal's structure or ground state is in some doubt; see the notes after the results.", "values": {"band_gap_eV": 3.06, "gap_type": "direct", "valence_top_at": "H", "conduction_bottom_at": "H", "least_direct_gap_eV": 3.06, "sizes_of_the_largest_moments_within_atomic_spheres_μB": {"Ni": 1.69}}, "structure": {"cell": {"a": 7.46}, "sites": [["Sr", "2a", 0, 0, 0], ["Ni", "6b", 0, 0.5, 0.5], ["Ti", "8c", 0.25, 0.25, 0.25], ["O", "24g", 0, 0.1855, 0.3038]], "relaxed_in": "r²SCAN+U (U = 2.4 eV on Ni and 1.4 eV on Ti)", "starting_structure": "a calculated one from the Open Quantum Materials Database"}, "ground_state": {"method": "r²SCAN+U", "program": "dft", "energy_above_hull_meV_per_atom": 70, "band_gap_eV": 2.17, "magnetic_order": "ferromagnetic", "kind_of_order_is_decided_in_this_method": false}, "notes_on_the_results": {"notes": ["Both edges belong to the majority spin.", "The remaining notes are on the crystal's structure and ground state.", "The magnetic order is undecided, since the lowest states are too close to rank with confidence.", "The gap depends on the order: in r²SCAN+U and on the same k-points, another state, with opposed spins and no net moment, has a gap that is 0.14 eV wider."]}, "run_times": {"this_property": ["HSE06 single point with band energies (20 atoms, 32 k-points, bands at 1 k-point, spin-polarised): 34 s on 16 vCPUs (AMD EPYC)."]}}